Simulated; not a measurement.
{"formula": "BaFeO3", "space_group": "Pm-3m", "property": "electric field gradients and quadrupole couplings", "method": {"name": "r²SCAN+U (U = 2.5 eV on Fe)", "program": "dft", "known_error": "In our tests on 74 crystals, none a known magnet or with a U, 83 quadrupole couplings lay typically 10% from the measured ones, but small ones can be far off, and in four salts with nearly degenerate d orbitals Fe's Mössbauer splittings were mostly 1.6 to 3 times too large."}, "notes": ["The gradients are for atoms at rest. Vzz is the tensor's principal value of largest size. A coupling is the size of eQVzz/h, for the isotope's tabulated quadrupole moment Q (Stone, IAEA, INDC(NDS)-0833, 2021).", "The gradients are those of the magnetic state, whose order, uneven filling of the orbitals or slight distortion can give a site a gradient or an asymmetry that the structure's symmetry forbids. Where it makes a site's atoms differ, the largest is given. An NQR line leaves out the hyperfine field of that order, which would split it.", "The remaining notes are on the crystal's structure and ground state.", "r²SCAN+U can choose the wrong magnetic order, or give one to a crystal that really has none."], "caution": "The crystal's structure or ground state is in some doubt; see the notes after the results.", "values": {"sites": {"Ba": {"Vzz_1e21_V_per_m2": 0.0}, "Fe": {"Vzz_1e21_V_per_m2": 0.0}, "O": {"Vzz_1e21_V_per_m2": 13.6, "asymmetry": 0.0, "Vzz_axis": "along ⟨100⟩ (towards a neighbouring Fe)", "isotope": "17O", "quadrupole_coupling_size_MHz": 8.45, "highest_NQR_line_MHz": 2.53}}}, "structure": {"cell": {"a": 3.962}, "sites": [["Ba", "1a", 0, 0, 0], ["Fe", "1b", 0.5, 0.5, 0.5], ["O", "3c", 0, 0.5, 0.5]], "relaxed_in": "r²SCAN+U (U = 2.5 eV on Fe)", "starting_structure": "a calculated one from the Materials Project"}, "ground_state": {"method": "r²SCAN+U", "program": "dft", "energy_above_hull_meV_per_atom": 48, "magnetic_order": "ferromagnetic"}, "notes_on_the_results": {"notes": ["Among the atoms of O, Vzz lies along 3 different directions.", "By Löwdin's projections, O's p orbital along the axis of Vzz holds 1.47 electrons, and the two across it 1.75 each on average. These counts move charge from anions to cations, so they compare only between sites with like neighbours, and to about 0.03 electron. In our tests such counts followed large changes of a gradient, but not always those of about 10%.", "The remaining notes are on the crystal's structure and ground state.", "The crystal lies 48 meV per atom above another structure of this formula, in space group R3m.", "The Fe ions lie on a symmetry axis and, by a rough count from the net moment, may have their d level partly filled, and no run started from a Jahn–Teller distortion that alternates from ion to ion. So r²SCAN+U could have missed a gap that needs such a distortion, or an order of the orbitals or charges.", "The electrons with a U may settle in several states, and this is the lowest that a search found in this cell.", "The crystal comes out as a metal with its U, which suits insulators: a U favours moments, and an order of charges or orbitals that would open a gap can be missed."]}, "run_times": {"this_property": ["r²SCAN+U single point with electric field gradients, 2 runs (5 atoms, spin-polarised): 25 s (3,456 k-points) and 40 s (6,912 k-points) on 4 vCPUs (AMD EPYC).", "r²SCAN+U single point (5 atoms, 1,372 k-points, spin-polarised): 13 s on 4 vCPUs (AMD EPYC).", "Together these used 5.2 vCPU-minutes."]}}